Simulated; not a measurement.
{"formula": "Y4NiTeSe2", "space_group": "P2/m", "property": "plasma frequency and Fermi velocity", "method": {"name": "r²SCAN+rVV10", "program": "The DFT code and BoltzTraP2 26.3.1", "known_error": "In our tests on 28 metals, its plasma frequencies missed the measured ones by 13% in the median and were mostly too high, most of all in the magnets Fe and FeSn, at 1.7 and 2.6 times the measured."}, "notes": ["BoltzTraP2 interpolated the bands from 767 irreducible k-points. The sums over the Fermi surface are at 300 K, without spin–orbit coupling. The plasma frequency is Drude's, unscreened. All electrons are taken to have one mean free path λ, which isn't calculated. Correlations that make electrons heavier are left out."], "values": {"plasma_frequency_eV": 2.57, "rms_fermi_velocity_1e5_m_per_s": 3.3, "resistivity_times_mean_free_path_1e-16_ohm_m2": 26.3, "lowest_plasma_frequency_eV": 2.27, "highest_plasma_frequency_eV": 2.85, "resistivity_times_mean_free_path_along_best_axis_1e-16_ohm_m2": 22.0, "resistivity_times_mean_free_path_along_worst_axis_1e-16_ohm_m2": 33.6}, "structure": {"cell": {"a": 7.206, "b": 4.011, "c": 7.255, "beta": 108.41}, "sites": [["Y", "2m", 0.2528, 0, 0.774], ["Y", "2n", 0.2295, 0.5, 0.2182], ["Ni", "1a", 0, 0, 0], ["Te", "1f", 0, 0.5, 0.5], ["Se", "1e", 0.5, 0.5, 0], ["Se", "1g", 0.5, 0, 0.5]], "relaxed_in": "r²SCAN+rVV10", "starting_structure": "a calculated one from the Alexandria database"}, "ground_state": {"method": "r²SCAN+rVV10", "program": "dft", "energy_above_hull_meV_per_atom": 97, "magnetic_order": "none"}, "notes_on_the_results": {"notes": ["The plasma frequency is 2.85 eV at 8° from [101], 2.56 along b and 2.27 at 8° from [10−1], with a root mean square of 2.57. On their own k-mesh, these sums have 0.58 states per eV and atom at the Fermi level.", "The resistivity times λ is 22.0 × 10⁻¹⁶ Ω m² at 6° from [101], 25.7 along b and 33.6 at 6° from [10−1], with a harmonic mean of 26.3."]}, "run_times": {"this_property": ["r²SCAN+rVV10 single point with band energies, 5 runs (8 atoms, 240 k-points): from 11 s (bands at 113 k-points) to 19 s (bands at 320 k-points) on 16 vCPUs, summing to 72 s.", "BoltzTraP2, band interpolation and Boltzmann transport, 3 runs (8 atoms, 4 bands): from 2 s (113 irreducible k-points) to 3 s (767 irreducible k-points) on 4 vCPUs (Intel Xeon), summing to 7 s.", "Together these used 20 vCPU-minutes."]}}